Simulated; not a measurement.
{"formula": "BaMgFeF7", "space_group": "P2_1/c", "property": "magnetic ground state among collinear orders", "method": {"name": "r²SCAN+U (U = 2.5 eV on Fe)", "program": "dft", "known_error": "On oxides and halides with a U in our tests, it told rightly whether a magnet has a net moment or is an antiferromagnet in 158 of 184, missed measured ordered moments by 0.3 μB on average, and gave an order to 10 of 11 that really have none. Its competing phases and elements may have used any of our builds. Put on one zero, their energies agreed within 0.13 meV per atom in nine of ten, but about one magnetic run in fifty ended in another state."}, "notes": ["The moments are spins alone, and a site's is that within a sphere whose radius is about 0.4 of its atom's shortest bond.", "A label such as F1 counts that element's sites, in the structure's order.", "In our tests on five chlorides and bromides, the gap in r²SCAN with a U was up to 1.5 eV too narrow. We have tested no fluoride, whose gap may be several eV too narrow."], "caution": "Some of these results are doubtful; see the notes after them.", "values": {"magnetic_order": "antiferromagnetic", "kind_of_order_is_decided_in_this_method": false, "net_moment_μB_per_formula_unit": 0.0, "site_moments_μB": {"Fe": [4.04, -4.04], "F1": [0.08, -0.08], "F3": [0.09, -0.09], "F4": [0.07, -0.07], "F5": [0.09, -0.09], "F6": [0.12, -0.12], "F7": [0.07, -0.07]}, "list_of_orders": [{"order": "spins opposed in all of the Fe–Fe pairs at 4.79 Å, none at 5.26 Å, none at 5.49 Å and all at 5.53 Å", "energy_meV_per_magnetic_atom": -0.5}, {"order": "spins opposed in none of the Fe–Fe pairs at 4.79 Å, all at 5.26 Å, none at 5.49 Å and none at 5.53 Å", "energy_meV_per_magnetic_atom": -0.5}, {"order": "spins opposed in none of the Fe–Fe pairs at 4.79 Å, all at 5.26 Å, half at 5.49 Å and half at 5.53 Å", "energy_meV_per_magnetic_atom": -0.5}, {"order": "the ground state's order (spins opposed in all of the Fe–Fe pairs at 4.79 Å, all at 5.26 Å, all at 5.49 Å and none at 5.53 Å)", "energy_meV_per_magnetic_atom": -0.4}, {"order": "parallel spins", "energy_meV_per_magnetic_atom": 0}]}, "structure": {"cell": {"a": 5.545, "b": 9.861, "c": 9.566, "beta": 92.94}, "sites": [["Ba", "4e", 0.2369, 0.1791, 0.0009], ["Mg", "4e", 0.1982, 0.6063, 0.8098], ["Fe", "4e", 0.3051, 0.6093, 0.187], ["F", "4e", 0.0288, 0.7151, 0.2488], ["F", "4e", 0.1134, 0.5405, 0.6275], ["F", "4e", 0.1254, 0.0491, 0.6299], ["F", "4e", 0.2462, 0.6898, 0.0002], ["F", "4e", 0.3831, 0.053, 0.3739], ["F", "4e", 0.3871, 0.5426, 0.3679], ["F", "4e", 0.4762, 0.7193, 0.7475]], "relaxed_in": "r²SCAN+U (U = 2.5 eV on Fe)", "starting_structure": "a calculated one from the Materials Project"}, "ground_state": {"method": "r²SCAN+U", "program": "dft", "energy_above_hull_meV_per_atom": 3}, "notes_on_the_results": {"notes": ["By their coarse meshes of k-points, the list's energies can be several meV off.", "The lowest orders that were compared lie within 1 meV per magnetic atom of each other, so in this method the crystal would order only below about 10 K, if at all, unless other pairs of spins couple more strongly.", "The magnetic order is undecided, since the lowest states are too close to rank with confidence. One of them has a net moment of 2.5 μB per formula unit, and the values are for another. Spins are opposed in all of the Fe–Fe pairs at 4.79 Å and in all at 5.26 Å. The spins form alternating (100) layers, 2.2 to 3.4 Å apart.", "This is the lowest state found from 14 collinear starts. The list's distances and energies, per Fe, are from rougher runs with fewer k-points, on the structure relaxed from parallel spins. With the full k-points, and relaxed only where that promised a gain, this state lies 0.4 meV per Fe below parallel spins. Relaxing this order promised next to no gain, so its structure is the one to which the parallel start relaxed. The order that is lowest in the list has no final run to set against this one, so the pattern of the opposed spins is in doubt. The gap depends on the order: in r²SCAN+U and on the same k-points, another state, with a net moment of 2.5 μB per formula unit, has a gap that is 0.07 eV narrower. The list leaves out further states, from −0.4 up."]}}